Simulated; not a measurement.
{"formula": "Zn5SeS4", "space_group": "I-4m2", "property": "point defect", "of": {"defect": "S on Zn's site", "site": ["Zn", "4e", 0, 0, 0.1957]}, "method": {"name": "HSE06 supercell at one k-point, with the atoms held where r²SCAN left them after a search in PBEsol, and corrected for its size", "program": "VASP 6.6.1, with our DFT code for the band gap and the permittivities, and pydefect 0.10.1 for the correction", "known_error": "This sort of defect wasn't checked systematically, but donors' levels deeper than 0.1 eV were 0.3 eV from measured ones on average, and anion vacancies' 0.5 eV."}, "notes": ["Charges from +4 to −2 were calculated, in a supercell of 90 atoms whose images lie 11.6 Å apart. There, at one mean-value k-point, away from Γ, VASP relaxed 29 defect structures with PBEsol, and then, with r²SCAN, the best at each charge that the defect held. A relaxation stops, often at its first step in the second functional, once it is predicted to gain under 4 meV more in the first or 8 meV in the second, and that gain is counted. One that runs out of steps may have up to 50 meV left. The size correction (after Kumagai and Oba) uses a static permittivity of 8.7. Of three sites it is on the one that is lowest at a charge of +4, by 0.52 and 0.53 eV in PBEsol. Its other charges were started only there, and on another site its levels may differ.", "Only the nearest neighbours are listed, so longer bonds may be left out.", "The remaining notes are on the crystal's structure and ground state.", "The gap in r²SCAN is typically 20 to 30% too narrow, by our tests."], "caution": "Some of these results are doubtful; see the notes after them.", "structure": {"cell": {"a": 3.851, "c": 27.201}, "sites": [["Zn", "2a", 0, 0, 0], ["Zn", "4e", 0, 0, 0.1957], ["Zn", "4e", 0, 0, 0.4022], ["Se", "2c", 0, 0.5, 0.25], ["S", "4f", 0, 0.5, 0.0489], ["S", "4f", 0, 0.5, 0.6468]], "relaxed_in": "r²SCAN", "starting_structure": "a calculated one from the Materials Project"}, "values": {"host_band_gap_eV": 3.05, "stable_charges": [2, 1, 0, -1, -2], "transition_levels": [{"charges": "+2/+1", "above_valence_band_eV": 0.03, "below_conduction_band_eV": 3.02}, {"charges": "+1/0", "above_valence_band_eV": 0.54, "below_conduction_band_eV": 2.5}, {"charges": "0/-1", "above_valence_band_eV": 1.99, "below_conduction_band_eV": 1.06}, {"charges": "-1/-2", "above_valence_band_eV": 2.01, "below_conduction_band_eV": 1.04}]}, "ground_state": {"method": "r²SCAN", "program": "our DFT code", "energy_above_hull_meV_per_atom": 6, "magnetic_order": "none"}, "notes_on_the_results": {"notes": ["VASP then ran HSE06 on five of the defect's structures and on the perfect cell, with the atoms held. Those are the states that were stable in r²SCAN or might become so, and the hybrid hasn't tested any other charge. The valence-band top is the perfect cell's highest level, moved by r²SCAN's step from its k-point to the true top, and the gap of 3.0 eV is HSE06's by our DFT code.", "As the Fermi level rises through the gap, the defect's charge goes from +2 to +1, then 0, then −1, then −2. (+2/+1) lies 0.03 eV above the valence-band top and 3.02 eV below the conduction-band bottom. (+1/0) lies 0.54 eV above the valence-band top and 2.50 eV below the conduction-band bottom. (0/−1) lies 1.99 eV above the valence-band top and 1.06 eV below the conduction-band bottom. (−1/−2) lies 2.01 eV above the valence-band top and 1.04 eV below the conduction-band bottom.", "Counting from the valence-band top, the study from r²SCAN's energies, in the same gap, has (+2/+1) at 0.11 eV; (+1/0) at 0.64 eV; (0/−1) at 1.93 eV; (−1/−2) at 2.04 eV.", "At a charge of +2, it has 2 Se at 2.32 Å and 2 S at 2.53 to 2.62 Å, where Zn had 2 S at 2.34 Å and 2 Se at 2.43 Å. At a charge of +1, with one unpaired electron and 84% of the atoms' spin on three S, it has 2 Se at 2.30 Å and 1 S at 2.67 Å, where Zn had 2 S at 2.34 Å and 2 Se at 2.43 Å (of which 1 S is now 2.94 Å away), and lies 0.5 Å off the site. At a charge of 0, it has 2 Se at 2.37 Å and 1 S at 2.51 Å, where Zn had 2 S at 2.34 Å and 2 Se at 2.43 Å (of which 1 S is now 3.26 Å away), and lies 0.9 Å off the site. At a charge of −1, with one unpaired electron and 53% of the atoms' spin on one S, it has 1 S at 2.09 Å and 1 Zn at 2.54 Å, where Zn had 2 S at 2.34 Å and 2 Se at 2.43 Å (of which 2 Se are now 2.87 to 3.32 Å away and 1 S is now 2.78 Å away), and lies 1.2 Å off the site. At a charge of −2, it has 1 S at 2.07 Å and 1 Zn at 2.28 Å, where Zn had 2 S at 2.34 Å and 2 Se at 2.43 Å (of which 2 Se are now 3.32 to 3.53 Å away and 1 S is now 2.85 Å away), and lies 1.6 Å off the site, and one S atom has moved 1.0 Å away from the defect's site.", "That near the valence-band top, and at so high a charge, (+2/+1) may not lie in the gap at all, given the error of the correction for the cell's size.", "The charge −1 is stable by only 0.01 eV, which is within this method's error, so it may not be stable at all. HSE06 often makes so wide a gap too narrow, by a few tenths of an eV or, in the widest, by over 2 eV, so levels may lie further from one edge or both than is given, and one just inside the true gap may be missed."]}, "run_times": {"this_property": ["Our DFT code, r²SCAN single point (10 atoms, 49 k-points): 9 s on 4 vCPUs (AMD EPYC).", "Our DFT code, HSE06 single point (10 atoms, 49 k-points): 41 s on 16 vCPUs (AMD EPYC).", "Our DFT code, r²SCAN single point with band energies (10 atoms, 144 k-points, bands at 4 k-points): 14 s on 4 vCPUs (AMD EPYC).", "Our DFT code, r²SCAN DFPT Γ-point phonons, permittivity and Born charges with their ground state (10 atoms, 81 k-points, further k-points of its own for the field's response): 33 s on 16 vCPUs (AMD EPYC).", "pydefect, finite-size charge corrections, 31 runs: 2 to 4 s each on 4 vCPUs, summing to 86 s.", "Its runs, timed or not, include those on the perfect crystal, and the semilocal search for the defect's structures."]}}